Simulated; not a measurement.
{"formula": "In7AlSb8", "space_group": "F-43m", "property": "Raman spectrum", "method": {"name": "harmonic modes at Γ, from force constants by displacements in r²SCAN+rVV10, and Born charges and Raman tensors by perturbation theory in r²SCAN, with Placzek's formula for a powder's areas at 532 nm and 300 K, off resonance", "program": "The DFT code, with our own scripts for the modes, their symmetries and their areas", "known_error": "In our tests on 40 insulators, half of 110 measured Raman lines were met within 1.4%, and nine in ten within 7%."}, "notes": ["Strongest means of largest area. Widths aren't calculated, and a narrow line may stand taller.", "Only a few kinds of bond are examined in naming a mode's motion, so it may also stretch others.", "Polar modes are given at their transverse frequencies, with only the Raman area that is scattered within about 15 cm⁻¹ of those. Their longitudinal and oblique waves scatter at other frequencies, and are left out of the lines, the total and the shares.", "The values leave out spin–orbit coupling.", "The remaining notes are on the crystal's structure and ground state.", "The ground state's two gaps alone don't show whether spin–orbit coupling has inverted the bands.", "With spin–orbit coupling a gap in r²SCAN+rVV10 is usually too narrow, unless the bands are inverted, so it needn't be nearer the real one than the gap without."], "caution": "Some of these results are doubtful; see the notes after them.", "values": {"lines_allowed_by_symmetry": 14, "strongest_line_cm-1": null, "strongest_line_percent_of_area": null, "strongest_line_efficiency_1e-9_per_cm_per_sr": null, "total_efficiency_1e-9_per_cm_per_sr": null, "lines": [{"frequency_cm-1": 32, "symmetry": "T2", "area_percent_of_strongest": null, "kinetic_energy_and_motion": "In 50%, Sb 49%"}, {"frequency_cm-1": 33, "symmetry": "E", "area_percent_of_strongest": null, "kinetic_energy_and_motion": "In 53%, Sb 47%"}, {"frequency_cm-1": 48, "symmetry": "T2", "area_percent_of_strongest": null, "kinetic_energy_and_motion": "Sb 58%, In 34%"}, {"frequency_cm-1": 130, "symmetry": "A1", "area_percent_of_strongest": null, "kinetic_energy_and_motion": "In 54%, Sb 46%"}, {"frequency_cm-1": 134, "symmetry": "T2", "area_percent_of_strongest": null, "kinetic_energy_and_motion": "Sb 64%, In 36%"}, {"frequency_cm-1": 146, "symmetry": "A1", "area_percent_of_strongest": null, "kinetic_energy_and_motion": "Sb 98%"}, {"frequency_cm-1": 146, "symmetry": "E", "area_percent_of_strongest": null, "kinetic_energy_and_motion": "Sb 100%"}, {"frequency_cm-1": 157, "symmetry": "T2", "area_percent_of_strongest": null, "kinetic_energy_and_motion": "In 83%, Sb 17%; stretches In–Sb"}, {"frequency_cm-1": 161, "symmetry": "A1", "area_percent_of_strongest": null, "kinetic_energy_and_motion": "Sb 56%, In 44%; stretches In–Sb"}, {"frequency_cm-1": 166, "symmetry": "T2", "area_percent_of_strongest": null, "kinetic_energy_and_motion": "In 58%, Sb 42%; stretches In–Sb"}, {"frequency_cm-1": 176, "symmetry": "T2", "area_percent_of_strongest": null, "kinetic_energy_and_motion": "Sb 55%, In 45%; stretches In–Sb"}, {"frequency_cm-1": 176, "symmetry": "E", "area_percent_of_strongest": null, "kinetic_energy_and_motion": "Sb 53%, In 47%; stretches In–Sb"}, {"frequency_cm-1": 181, "symmetry": "T2", "area_percent_of_strongest": null, "kinetic_energy_and_motion": "Sb 50%, In 50%; stretches In–Sb"}, {"frequency_cm-1": 289, "symmetry": "T2", "area_percent_of_strongest": null, "kinetic_energy_and_motion": "Al 88%; stretches Al–Sb"}], "optical_modes_by_where_symmetry_allows_them": {"Raman": "3A1 + 3E", "Raman and infrared": "8T2", "neither Raman nor infrared": "4T1"}, "mean_electronic_permittivity": 14.4}, "structure": {"cell": {"a": 12.947}, "sites": [["In", "4a", 0, 0, 0], ["In", "24g", 0.0008, 0.25, 0.25], ["Al", "4b", 0.5, 0.5, 0.5], ["Sb", "16e", 0.3792, 0.3792, 0.3792], ["Sb", "16e", 0.875, 0.875, 0.875]], "relaxed_in": "r²SCAN+rVV10", "starting_structure": "an ordered model of a disordered alloy, made by putting other elements into a structure from the Materials Project or the Crystallography Open Database and relaxing it with the learned potential PET-OMat"}, "ground_state": {"method": "r²SCAN+rVV10", "program": "dft", "energy_above_hull_meV_per_atom": 5, "magnetic_order": "none"}, "notes_on_the_results": {"notes": ["In r²SCAN+rVV10 the least direct gap is only 0.34 eV, under our limit of 0.7 eV, below which a response of third order depends strongly on the gap, and may not be converged. So the lines' areas are unsettled, and nothing that rests on them counts as a value.", "Its lines under 50 cm⁻¹ aren't counted among the strongest, in the shares or in the efficiencies. They lie close to the laser's own line, and their areas go nearly as the inverse square of an unsure frequency. As calculated, and in percent of the strongest line above 50 cm⁻¹, those areas are under 1 at 32, 2 at 33 and 21 at 48 cm⁻¹.", "By the unsettled areas, the line of largest area above 50 cm⁻¹, at 181 cm⁻¹ and of symmetry T2, has an efficiency of 29509 × 10⁻⁹ per cm and steradian, and 55% of the area of all the transverse lines above 50 cm⁻¹. Together, they have 53473 × 10⁻⁹ per cm and steradian.", "With a least direct gap of only 0.34 eV in r²SCAN+rVV10, the Raman strengths are rough, and in our test a gap of 1.2 eV gave ZnO the wrong strongest line. They grow fast as a gap narrows, so any error in the gap shows in them, and a laser of 2.33 eV that is near the real gap, or above it, gives other strengths, by resonance.", "A separate calculation of its harmonic spectrum, by frozen waves, found no imaginary mode at its own wavevectors.", "The remaining notes are on the crystal's structure and ground state.", "In r²SCAN+rVV10, a gap as narrow as this crystal's is often half the real one, or less."]}, "run_times": {"this_property": ["r²SCAN+rVV10 finite-difference Γ-point phonons with their ground state (16 atoms, 4×4×4 k-mesh): 1.7 min on 16 vCPUs (AMD EPYC).", "r²SCAN DFPT permittivity and Born charges with their ground state (16 atoms, 4×4×4 k-mesh, 7×7×7 k-mesh for the density and further k-points of its own for the field's response): 4.3 min on 4 vCPUs (AMD EPYC 9R45).", "r²SCAN DFPT Raman tensors and χ⁽²⁾ with their ground state (16 atoms, 3×3×3 k-mesh, 5×5×5 k-mesh for the density and further k-points of its own for the field's response): 27 min on 16 vCPUs (AMD EPYC).", "Together these used 7.9 vCPU-hours."]}}